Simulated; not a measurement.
{"formula": "ZrRhPd", "space_group": "Cm", "property": "electric field gradients and quadrupole couplings", "method": {"name": "r²SCAN", "program": "our DFT code", "known_error": "In our tests on 74 crystals, 83 quadrupole couplings of various elements lay typically 10% from the measured ones, and within 25% four times in five, though small ones can be far off."}, "notes": ["The gradients are for atoms at rest. Vzz is the tensor's principal value of largest size. A coupling is the size of eQVzz/h, for the isotope's tabulated quadrupole moment Q (Stone, IAEA, INDC(NDS)-0833, 2021). A site's number counts its element's sites in the structure's order."], "caution": "Some of these results are doubtful; see the notes after them.", "structure": {"cell": {"a": 8.653, "b": 4.153, "c": 5.602, "beta": 101.03}, "sites": [["Zr", "2a", 0, 0, 0], ["Zr", "2a", 0.2888, 0, 0.6046], ["Rh", "2a", 0.3186, 0, 0.1015], ["Rh", "2a", 0.6416, 0, 0.7972], ["Pd", "2a", 0.6446, 0, 0.2984], ["Pd", "2a", 0.9678, 0, 0.4826]], "relaxed_in": "r²SCAN", "starting_structure": "a calculated one from the Alexandria database"}, "values": {"sites": {"Zr1": {"Vzz_1e21_V_per_m2": 3.74, "asymmetry": 0.75, "isotope": "91Zr", "quadrupole_coupling_size_MHz": 15.9, "highest_NQR_line_MHz": 4.38}, "Zr2": {"Vzz_1e21_V_per_m2": 2.44, "asymmetry": 0.4, "isotope": "91Zr", "quadrupole_coupling_size_MHz": 10.4, "highest_NQR_line_MHz": 3.02}, "Rh1": {"Vzz_1e21_V_per_m2": 9.07, "asymmetry": 0.07}, "Rh2": {"Vzz_1e21_V_per_m2": -8.7, "asymmetry": 0.25}, "Pd1": {"Vzz_1e21_V_per_m2": 9.99, "asymmetry": 0.99, "isotope": "105Pd", "quadrupole_coupling_size_MHz": 159, "highest_NQR_line_MHz": 42.2}, "Pd2": {"Vzz_1e21_V_per_m2": 7.5, "asymmetry": 0.16, "Vzz_axis": "at 69° to its shortest bond (to Zr)", "isotope": "105Pd", "quadrupole_coupling_size_MHz": 120, "highest_NQR_line_MHz": 35.7}}}, "ground_state": {"method": "r²SCAN", "program": "our DFT code", "energy_above_hull_meV_per_atom": 51, "magnetic_order": "none"}, "notes_on_the_results": {"notes": ["By Löwdin's projections, Pd1's d orbitals hold 9.28 electrons, and dxy + dx²−y² − (dxz + dyz)/2 − dz² is +0.05, with z along the axis of Vzz; Pd2's d orbitals hold 9.24 electrons, and dxy + dx²−y² − (dxz + dyz)/2 − dz² is +0.02, with z along the axis of Vzz. These counts move charge from anions to cations, so they compare only between sites with like neighbours, and to about 0.03 electron. A positive imbalance makes Vzz more positive, but uneven p orbitals, which aren't counted, often outweigh it.", "The gradient at Pd1 and Pd2 is what is left of large parts that cancel. In our repeats of gradients over 0.3 × 10²¹ V/m² that passed our other checks, our DFT code's and VASP's sizes differed by over a quarter at 3 of 36 sites of Pd and 12 of 55 of Pt.", "At Zr1, Zr2, Rh1 and Rh2, a coarser mesh of k-points may change the gradient by up to a quarter, or by 0.04 × 10²¹ V/m² where it is small.", "Where the asymmetry is near 1, Vzz's sign and axis say little."]}, "run_times": {"this_property": ["Our DFT code, r²SCAN single point with electric field gradients, 2 runs (6 atoms): 26 s (1,944 k-points) and 52 s (3,840 k-points) on 16 vCPUs (AMD EPYC).", "Our DFT code, r²SCAN single point (6 atoms, 972 k-points): 1.8 min on 4 vCPUs (Intel Xeon).", "Together these used 28 vCPU-minutes."]}}